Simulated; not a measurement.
{"property": "binding energies and charge levels of a defect pair", "host": "Hf₀.₅Zr₀.₅O₂ in hafnia's polar orthorhombic form, with Hf and Zr in alternate (001) planes", "formula": "HfZrO4", "space_group": "Pc", "defect": "Mg on a site of Hf next to Sc on a site of Hf", "symbol": "Mg_Hf–Sc_Hf", "method": "The defects' values and the gaps are calculated by DFT, and not measured. The main ones are the hybrid HSE06's, with PBE0's and r²SCAN's beside them where those were obtained. The program is the DFT code, a plane-wave PAW code, at 420 eV, with one mean-value k-point in each supercell. In every functional the cell is held at r²SCAN's lattice, and the host's sites and the distances between them are r²SCAN's. At each charge r²SCAN relaxed many starts in the small cell (sites, bonds made or broken, spins and random moves), and the best of those in the main cell. HSE06 then relaxed the best few at the charges that might be stable, with further starts where a carrier might settle on one atom. PBE0, whose gap is wider, relaxed HSE06's lowest states again. Charged cells have Kumagai and Oba's correction (Phys. Rev. B 89, 195205), by our own code, with the static permittivity. Band edges are the perfect crystal's in the same functional, a hybrid's from a coarse mesh plus r²SCAN's change to a fine one, and they aren't shifted to the measured gap. As a check of the size, r²SCAN's lowest structures were relaxed again in the large cell. There is no spin–orbit coupling, dispersion term or vibrational energy. Each run's spin is collinear and fixed. Open shells with no net spin were tried only on dangling bonds in a covalent crystal, or where some moments had turned over by themselves. Holes on separate anions were mostly tried only with parallel spins, so their net spin is undecided.", "known_error": "Against 60 measured levels of pairs, most of them in Si and none a deep one in an oxide, this method's HSE06 missed by 0.09 eV on average and by at most 0.42, so close levels or spins may be in the wrong order, and 14 of the 60 came out metastable or at or beyond a band's edge. Against 18 measured binding energies HSE06 missed by 0.21 eV on average and by at most 0.74, nearly always binding too strongly. Other functionals' values weren't checked against measurements. Levels in wide-gap oxides and nitrides are probably less sure, since they move with the share of exact exchange. The large cell moved about 95% of r²SCAN's levels and bindings by 0.09 eV or less, though it tends to move a layered host's further. Searching 61 defects again, with three times the random moves, found a lower state in HSE06 for 5 of them, by 0.2 to 0.5 eV, and at 7 of 183 stable charges.", "definitions": "The two parts are nearest neighbours of their kinds of site, and an interstitial lies beside its partner or on an atom beside it. A binding energy is the separate parts' energy less the pair's, so it's positive where they attract. At a fixed charge the parts share it in the cheapest way that their counted states allow, which may leave a hole (h⁺) or an electron (e⁻) to the crystal. At a given Fermi level each has its own stable charge, and electrons come and go at that level. A neutral defect is the lowest of its neutral state and its charged ones with their carriers given to the crystal, at the band's edge or self-trapped. Each charge has the lowest sites, shape and spin that were found for it, so a level may join states on unlike sites. Levels are thermodynamic. Stable charges, structures and unlabelled values are HSE06's. A level at or just beyond an edge is of a localised state, and may lie inside the real gap, above all where HSE06's is too narrow. Another functional's values are for the same charges, from its own valence band, and may lie outside its own gap. They're left out where no such state was obtained in it, or its lowest isn't counted. A state isn't counted if a carrier has over 30% of its weight spread on the far half of the atoms, so shallow, hydrogen-like levels are missing, and such a donor or acceptor shows as charged across the gap. Nor is one in which the host breaks down at an extreme charge, by joining its anions with more holes than the parts bring or by further atoms leaving their sites, though most that have a milder charge's shape do count, as do most pairs with v_O at +2. Such states weren't searched in full. A state's energy is its cell's less the perfect cell's, with its electrons exchanged at the valence band's top and no reservoir for its atoms. Its nearest atoms are in Å from its middle. An atom's moment is the spin in its share of the cell, which can be a neighbour's dangling bond's. A small v is a vacancy.", "notes_with_values_in_HSE06_unless_they_name_another_method": ["At charges of +5 and above the search is much less sure in this polar host. In HSE06, like defects in polar HfO₂ and Hf₀.₅Zr₀.₅O₂ differed there by up to 2 eV.", "Some of these results are doubtful; see the notes after them."], "band_gap_eV": {"HSE06": 5.58, "PBE0": 6.35, "r2SCAN": 4.47}, "binding_energies": {"at_fixed_charge": [{"reaction": "Mg_Hf(+1) + Sc_Hf(+1) → Mg_Hf–Sc_Hf(+2)", "binding_eV": {"HSE06": 1.15, "r2SCAN": 0.95, "r2SCAN_in_the_large_cell": 0.96}}, {"reaction": "Mg_Hf(+1) + Sc_Hf(0) → Mg_Hf–Sc_Hf(+1)", "doubt": "Undecided, since in HSE06 it would move by -0.4 eV with the rearranged states that aren't counted.", "binding_eV": {"HSE06": 1.14, "r2SCAN": 0.98, "r2SCAN_in_the_large_cell": 1.0}}, {"reaction": "Mg_Hf(+1) + Sc_Hf(-1) → Mg_Hf–Sc_Hf(0)", "binding_eV": {"HSE06": 1.1, "r2SCAN": 1.01, "r2SCAN_in_the_large_cell": 1.0}}, {"reaction": "Mg_Hf(0) + Sc_Hf(-1) → Mg_Hf–Sc_Hf(-1)", "binding_eV": {"HSE06": 0.97, "PBE0": 0.98, "r2SCAN": 0.94, "r2SCAN_in_the_large_cell": 0.97}}, {"reaction": "Mg_Hf(-2) + Sc_Hf(-1) → Mg_Hf–Sc_Hf(-3)", "binding_eV": {"HSE06": -0.28, "PBE0": -0.28, "r2SCAN": -0.28, "r2SCAN_in_the_large_cell": -0.31}}], "by_fermi_level_in_HSE06": [{"fermi_level": "the host's own trapped hole's", "reaction": "Mg_Hf(+1) + Sc_Hf(+1) → Mg_Hf–Sc_Hf(+2)", "doubt": "Undecided, since in HSE06 it would move by -1.1 eV with the rearranged states that aren't counted.", "binding_eV": {"HSE06": 1.15}}, {"fermi_level": "mid-gap", "reaction": "Mg_Hf(-2) + Sc_Hf(-1) → Mg_Hf–Sc_Hf(-3)", "binding_eV": {"HSE06": -0.28}}, {"fermi_level": "the conduction band's bottom", "reaction": "Mg_Hf(-2) + Sc_Hf(-1) → Mg_Hf–Sc_Hf(-3)", "binding_eV": {"HSE06": -0.28}}], "between_neutral_defects_in_HSE06": {"binding_eV": {"HSE06": 1.17}, "with_their_carriers_in_the_crystal": []}}, "stable_charges_in_HSE06": [2, 1, 0, -1, -3], "charge_transition_levels": [{"transition": "(+2/+1)", "above_valence_band_eV": {"HSE06": 0.5, "PBE0": 0.89, "r2SCAN": -0.16, "r2SCAN_in_the_large_cell": -0.16}, "below_conduction_band_in_HSE06_eV": 5.08}, {"transition": "(+1/0)", "above_valence_band_eV": {"HSE06": 0.76, "PBE0": 1.14, "r2SCAN": 0.06, "r2SCAN_in_the_large_cell": 0.09}, "below_conduction_band_in_HSE06_eV": 4.82}, {"transition": "(0/-1)", "above_valence_band_eV": {"HSE06": 0.92, "PBE0": 1.3, "r2SCAN": 0.2, "r2SCAN_in_the_large_cell": 0.19}, "below_conduction_band_in_HSE06_eV": 4.66}, {"transition": "(-1/-3)", "above_valence_band_eV": {"HSE06": 1.66, "PBE0": 2.05, "r2SCAN": 0.81, "r2SCAN_in_the_large_cell": 0.82}, "below_conduction_band_in_HSE06_eV": 3.92}], "levels_of_metastable_charges_between": [{"transition": "(-1/-2)", "above_valence_band_eV": {"HSE06": 1.95, "r2SCAN": 0.94}, "below_conduction_band_in_HSE06_eV": 3.63}, {"transition": "(-2/-3)", "above_valence_band_eV": {"HSE06": 1.38, "r2SCAN": 0.69}, "below_conduction_band_in_HSE06_eV": 4.21}], "parts_alone": {"Mg_Hf": {"stable_charges_in_HSE06": [1, 0, -1, -2], "charge_transition_levels": [{"transition": "(+1/0)", "above_valence_band_eV": {"HSE06": 0.79, "r2SCAN": 0.12, "r2SCAN_in_the_large_cell": 0.16}, "below_conduction_band_in_HSE06_eV": 4.79}, {"transition": "(0/-1)", "above_valence_band_eV": {"HSE06": 1.01, "PBE0": 1.39, "r2SCAN": 0.01, "r2SCAN_in_the_large_cell": -0.02}, "below_conduction_band_in_HSE06_eV": 4.57}, {"transition": "(-1/-2)", "above_valence_band_eV": {"HSE06": 1.07, "PBE0": 1.46, "r2SCAN": 0.4, "r2SCAN_in_the_large_cell": 0.38}, "below_conduction_band_in_HSE06_eV": 4.51}]}, "Sc_Hf": {"stable_charges_in_HSE06": [1, 0, -1], "charge_transition_levels": [{"transition": "(+1/0)", "above_valence_band_eV": {"HSE06": 0.5, "PBE0": 0.88, "r2SCAN": -0.13, "r2SCAN_in_the_large_cell": -0.12}, "below_conduction_band_in_HSE06_eV": 5.09}, {"transition": "(0/-1)", "above_valence_band_eV": {"HSE06": 0.72, "PBE0": 1.1, "r2SCAN": 0.09, "r2SCAN_in_the_large_cell": 0.09}, "below_conduction_band_in_HSE06_eV": 4.87}]}}, "states": [{"method": "HSE06", "charge": 2, "stable_for_fermi_levels_eV": [0.0, 0.5], "net_spin_μB": 3, "structure": "One Sc lies on a 7-fold site of Hf, with 7 O at 2.06 to 2.30 Å. One Mg lies 0.55 Å from a 7-fold site of Hf, with 6 O at 1.94 to 2.20 Å. Those two atoms are 4.44 Å apart. Of the host's other atoms, these have drawn together: O–O from 2.72 to 1.31 Å. Of the host's other atoms, these have drawn apart: Zr–O from 2.17 to 2.91 Å and O–Hf from 2.14 to 3.15 Å. Its largest moments, in μB, are 0.83 on O, 0.60 on O, 0.48 on O, 0.47 on O and 0.44 on O.", "energy_eV": {"HSE06": 27391.627}, "of_which_Kumagai_Oba_correction_eV": -0.403, "nearest_atoms": ["Sc 1.40 1.72 -0.01", "Mg -1.40 -1.72 0.01", "O -2.73 -2.24 1.32", "O -0.15 -2.54 -1.33", "O -0.09 -2.61 1.29", "O -1.35 0.21 -0.69", "O 2.45 2.96 -1.28", "O -2.92 -2.25 -1.29", "O 2.90 0.46 -0.73", "O 2.59 2.87 1.29", "O -0.08 2.48 1.31", "O -0.10 0.02 -0.34", "O -0.24 2.53 -1.30", "O 1.83 0.42 1.76", "O -0.64 -0.19 2.45", "O 0.46 -0.18 4.34"], "next_state_found": {"method": "HSE06", "higher_by_eV": {"HSE06": 0.03}, "net_spin_μB": 1, "structure": "One Sc lies on a 7-fold site of Hf, with 7 O at 2.06 to 2.31 Å. One Mg lies 0.54 Å from a 7-fold site of Hf, with 6 O at 1.94 to 2.18 Å. Those two atoms are 4.44 Å apart. Of the host's other atoms, these have drawn together: O–O from 2.72 to 1.31 Å and O–Hf from 3.45 to 2.87 Å. Of the host's other atoms, these have drawn apart: Zr–O from 2.17 to 2.95 Å and O–Hf from 2.14 to 3.13 Å. Its largest moments, in μB, are 0.85 on O, -0.50 on O, 0.48 on O, 0.46 on O and -0.43 on O. With opposed moments it may be a broken-symmetry stand-in, in which case the true spin state and the gaps to other spins may differ."}}, {"method": "HSE06", "charge": 1, "stable_for_fermi_levels_eV": [0.5, 0.76], "net_spin_μB": 2, "structure": "One Sc lies on a 7-fold site of Hf, with 7 O at 2.08 to 2.34 Å. One Mg lies 0.55 Å from a 7-fold site of Hf, with 6 O at 1.94 to 2.18 Å. Those two atoms are 4.41 Å apart. Of the host's other atoms, these have drawn together: O–O from 2.72 to 1.31 Å and O–Hf from 3.45 to 2.69 Å. Of the host's other atoms, these have drawn apart: Zr–O from 2.17 to 2.95 Å and O–Hf from 2.14 to 3.13 Å. Its largest moments, in μB, are 0.62 on O, 0.48 on O, 0.47 on O and 0.36 on O.", "energy_eV": {"HSE06": 27392.131}, "of_which_Kumagai_Oba_correction_eV": -0.269, "nearest_atoms": ["Sc 1.41 1.70 0.05", "Mg -1.41 -1.70 -0.05", "O -2.74 -2.21 1.27", "O -0.16 -2.51 -1.38", "O -0.06 -2.51 1.24", "O -1.38 0.25 -0.73", "O -2.94 -2.22 -1.34", "O 2.56 2.94 1.25", "O 2.92 0.48 -0.80", "O 2.43 2.97 -1.31", "O -0.13 2.51 1.27", "O 1.83 0.51 1.77", "O -0.14 0.05 -0.35", "O -0.27 2.56 -1.34", "O -0.80 -0.26 2.52", "O 0.45 -0.14 4.32"]}, {"method": "HSE06", "charge": 0, "stable_for_fermi_levels_eV": [0.76, 0.92], "net_spin_μB": 1, "structure": "One O lies between the sites, with 1 O at 1.31 Å, 1 Mg at 2.05 Å and 1 Zr at 2.34 Å. One Sc lies on a 7-fold site of Hf, with 7 O at 2.08 to 2.42 Å. One Mg lies 0.42 Å from a 7-fold site of Hf, with 7 O at 1.94 to 2.32 Å. A 3-fold site of O is empty, 1.00 Å from the O, 3.90 Å from the Sc and 2.41 Å from the Mg. Its largest moments, in μB, are 0.52 on O and 0.40 on O.", "energy_eV": {"HSE06": 27392.89}, "of_which_Kumagai_Oba_correction_eV": 0, "nearest_atoms": ["O -0.41 0.01 -0.52", "Sc 2.27 1.45 0.39", "Mg -0.49 -1.74 0.54", "O 0.87 -0.21 -0.38", "O -1.92 -2.47 1.63", "O 0.79 -2.85 1.63", "O 3.42 2.70 1.58", "O 0.75 2.30 1.56", "O 3.26 2.72 -0.97", "O 3.78 0.24 -0.46", "O 2.70 0.30 2.13", "O 0.65 -2.72 -0.99", "O 0.04 -0.44 2.24", "O -2.07 2.36 -0.96", "O -2.10 -2.44 -0.98", "Zr -0.72 1.36 -2.40", "Hf -3.28 1.36 0.41", "O 0.54 2.35 -1.03", "O 0.11 -0.39 -3.02", "O -3.88 -0.36 -0.43", "O -2.55 0.27 2.03", "O -2.50 0.28 -2.95"], "next_state_found": {"method": "HSE06", "higher_by_eV": {"HSE06": 0.1}, "net_spin_μB": 1, "structure": "One Sc lies on a 7-fold site of Hf, with 7 O at 2.12 to 2.35 Å. One Mg lies 0.33 Å from a 7-fold site of Hf, with 7 O at 1.98 to 2.37 Å. Those two atoms are 4.09 Å apart. Of the host's other atoms, these have drawn together: O–O from 2.72 to 1.46 Å. Of the host's other atoms, these have drawn apart: O–Hf from 2.14 to 3.25 Å. Its largest moments, in μB, are 0.80 on O and 0.14 on O."}}, {"method": "HSE06", "charge": -1, "stable_for_fermi_levels_eV": [0.92, 1.66], "net_spin_μB": 0, "structure": "One Sc lies on a 7-fold site of Hf, with 7 O at 2.10 to 2.41 Å. One Mg lies 0.31 Å from a 7-fold site of Hf, with 7 O at 1.98 to 2.43 Å. Those two atoms are 4.01 Å apart. Of the host's other atoms, these have drawn together: O–O from 2.72 to 1.46 Å. Of the host's other atoms, these have drawn apart: O–Hf from 2.14 to 3.24 Å.", "energy_eV": {"HSE06": 27393.808}, "of_which_Kumagai_Oba_correction_eV": 0.414, "nearest_atoms": ["Sc 1.33 1.50 -0.07", "Mg -1.33 -1.50 0.07", "O -1.32 0.17 -0.99", "O -2.77 -2.32 1.16", "O -0.08 -2.70 1.19", "O -0.13 2.43 1.13", "O 2.92 0.35 -0.90", "O 1.82 0.41 1.70", "O 2.36 2.82 -1.40", "O -0.25 -2.64 -1.41", "O 0.12 -0.03 -1.00", "O 2.54 2.81 1.15", "O -0.81 -0.30 1.82", "O -0.34 2.54 -1.47", "O -3.01 -2.36 -1.45"], "next_state_found": {"method": "HSE06", "higher_by_eV": {"HSE06": 1.06}, "net_spin_μB": 2, "structure": "One Sc lies on a 7-fold site of Hf, with 7 O at 2.05 to 2.31 Å. One Mg lies on a 7-fold site of Hf, with 7 O at 2.09 to 2.37 Å. Those two atoms are 3.95 Å apart. Its largest moments, in μB, are 0.86 on O and 0.82 on O."}}, {"method": "HSE06", "charge": -2, "stable_for_fermi_levels_eV": null, "net_spin_μB": 1, "structure": "One Sc lies on a 7-fold site of Hf, with 7 O at 2.05 to 2.33 Å. One Mg lies on a 7-fold site of Hf, with 7 O at 2.09 to 2.53 Å. Those two atoms are 3.92 Å apart. Its largest moments, in μB, are 0.87 on O.", "energy_eV": {"HSE06": 27395.76}, "of_which_Kumagai_Oba_correction_eV": 0.947}, {"method": "HSE06", "charge": -3, "stable_for_fermi_levels_eV": [1.66, 5.58], "net_spin_μB": 0, "structure": "One Sc lies on a 7-fold site of Hf, with 7 O at 2.07 to 2.41 Å. One Mg lies on a 7-fold site of Hf, with 7 O at 2.05 to 2.55 Å. Those two atoms are 3.66 Å apart.", "energy_eV": {"HSE06": 27397.136}, "of_which_Kumagai_Oba_correction_eV": 1.613, "nearest_atoms": ["Sc -1.31 -1.28 -0.04", "Mg 1.31 1.28 0.04", "O 0.34 -0.29 -0.85", "O -2.29 0.37 -0.80", "O 1.83 0.34 1.85", "O -0.14 2.36 1.17", "O -0.83 -0.34 1.83", "O 3.03 0.31 -0.85", "O -2.76 -2.33 1.20", "O -0.29 -2.74 -1.33", "O -0.09 -2.71 1.22", "O 2.55 2.75 1.23", "O 2.38 2.78 -1.36", "O -2.99 -2.38 -1.37", "O -0.41 2.48 -1.42"], "next_state_found": {"method": "HSE06", "higher_by_eV": {"HSE06": 0.08}, "net_spin_μB": 0, "structure": "One Sc lies on a 7-fold site of Hf, with 7 O at 2.08 to 2.26 Å. One Mg lies on a 7-fold site of Hf, with 7 O at 2.09 to 2.58 Å. Those two atoms are 3.47 Å apart."}}, {"method": "HSE06", "charge": -4, "stable_for_fermi_levels_eV": null, "net_spin_μB": 1, "structure": "One Sc lies on a 7-fold site of Hf, with 7 O at 2.08 to 2.26 Å. One Mg lies on a 7-fold site of Hf, with 7 O at 2.09 to 2.58 Å. Those two atoms are 3.47 Å apart. Its largest moments, in μB, are 0.41 on Zr.", "energy_eV": {"HSE06": 27403.136}, "of_which_Kumagai_Oba_correction_eV": 2.382}, {"method": "HSE06", "charge": -5, "stable_for_fermi_levels_eV": null, "net_spin_μB": 0, "structure": "One Sc lies on a 7-fold site of Hf, with 7 O at 2.07 to 2.24 Å. One Mg lies on a 7-fold site of Hf, with 7 O at 2.09 to 2.57 Å. Those two atoms are 3.49 Å apart. Of the host's other atoms, these have drawn together: Hf–O from 3.28 to 2.34 Å.", "energy_eV": {"HSE06": 27408.743}, "of_which_Kumagai_Oba_correction_eV": 3.194}, {"method": "HSE06", "charge": -6, "stable_for_fermi_levels_eV": null, "net_spin_μB": 1, "structure": "One Sc lies on a 7-fold site of Hf, with 7 O at 2.06 to 2.25 Å. One Mg lies on a 7-fold site of Hf, with 7 O at 2.09 to 2.56 Å. Those two atoms are 3.48 Å apart. Of the host's other atoms, these have drawn together: Zr–O from 3.45 to 2.86 Å, Zr–Zr from 3.76 to 3.10 Å and Hf–O from 3.28 to 2.47 Å. Its largest moments, in μB, are 0.41 on Zr and 0.22 on Zr.", "energy_eV": {"HSE06": 27414.587}, "of_which_Kumagai_Oba_correction_eV": 4.176}], "search": {"charges_tried": [-7, -6, -5, -4, -3, -2, -1, 0, 1, 2], "r2SCAN_relaxations_in_the_small_cell": 539, "r2SCAN_relaxations_in_the_main_cell": 72, "HSE06_relaxations": 47}, "host_crystal": {"lattice": "relaxed in r²SCAN", "primitive_cell_Å": ["0.0000 5.0513 0.0000", "-0.0078 0.0000 5.0786", "5.2656 0.0000 -0.0080"], "atoms_Å": ["Hf 0.1747 1.1744 0.0010", "Zr 5.1052 3.8692 2.5347", "Zr 2.4724 1.1821 2.5387", "Hf 2.8075 3.8769 -0.0031", "O 0.6838 2.1651 1.8207", "O 4.5383 2.8609 4.3656", "O 1.9054 2.1904 4.3696", "O 3.3166 2.8862 1.8166", "O 1.2180 4.8622 3.8199", "O 4.0558 0.1906 1.2611", "O 1.4230 4.8608 1.2651", "O 3.8508 0.1891 3.8159"], "static_permittivity_in_r2SCAN_xx_yy_zz": [20.5, 25.8, 24.5], "supercells": {"small": {"atoms": 96, "nearest_image_Å": 10.5}, "main": {"atoms": 144, "nearest_image_Å": 12.5, "matrix": [[-2, 1, -1], [1, -2, -1], [-1, -2, 1]], "k_point": [0.188, 0.187, -0.25]}, "large": {"atoms": 312, "nearest_image_Å": 16}}}, "notes_on_the_results": {"notes_with_values_in_HSE06_unless_they_name_another_method": ["Mg_Hf–Sc_Hf(+2) has another spin within 0.1 eV, so its spin is undecided.", "Mg_Hf–Sc_Hf(+2) has more bonds between the host's anions than at -3, so its further holes may be held by the rearranged host as much as by the defect.", "Mg_Hf–Sc_Hf(+1) has more bonds between the host's anions than at -3, so its further holes may be held by the rearranged host as much as by the defect.", "Mg_Hf–Sc_Hf(0) has more of the host's atoms off their sites than at -3, so its further carriers may be held by the rearranged host as much as by the defect.", "Mg_Hf–Sc_Hf(+1) has a state in which atoms of the host have joined or left their sites to take the further holes, which isn't counted. It would lie under the less positive charges for a Fermi level below 1.01 eV. The state that is given lies 0.34 eV above it.", "Mg_Hf–Sc_Hf(+2) has a state in which atoms of the host have joined or left their sites to take the further holes, which isn't counted. It would lie under the less positive charges for a Fermi level below 1.03 eV. The state that is given lies 0.91 eV above it.", "Mg_Hf(+1) has more of the host's atoms off their sites than at -2, so its further carriers may be held by the rearranged host as much as by the defect.", "Mg_Hf(+1) wasn't searched in full, and its shape wasn't carried to further charges or to pairs, so a pair's binding against it may be too weak.", "Mg_Hf(0) has more of the host's atoms off their sites than at -2, so its further carriers may be held by the rearranged host as much as by the defect.", "Mg_Hf(+2) has a state in which atoms of the host have joined or left their sites to take the further holes, which isn't counted. It would lie under the less positive charges for a Fermi level below 1.08 eV.", "As the cell gives it, Sc_Hf would also take the charge -5 within 0.5 eV of the conduction band. That isn't counted, as those electrons may be the host's own, and so may those of any level as near to that band.", "Sc_Hf(+1) has a state in which atoms of the host have joined or left their sites to take the further holes, which isn't counted. It would lie under the less positive charges for a Fermi level below 1.05 eV. The state that is given lies 0.88 eV above it.", "Sc_Hf(+2) has a state in which atoms of the host have joined or left their sites to take the further holes, which isn't counted. It would lie under the less positive charges for a Fermi level below 0.81 eV.", "In HSE06 the host traps a hole by itself, 0.34 eV from the band's edge, so a further one that a defect holds no more than 0.05 eV deeper isn't counted."]}, "run_times": ["search of many r²SCAN relaxations, four at a time, in the small cell, 13 runs (96 atoms): 1,326 to 7,049 s each on 16 vCPUs (AMD EPYC).", "r²SCAN relaxation, in the main cell, 73 runs: 64 to 545 s each on 8 vCPUs (AMD EPYC, Intel Xeon).", "HSE06 band edges, in the primitive cell (12 atoms): 27 s on 32 vCPUs (AMD EPYC).", "r²SCAN band edges, in the primitive cell, 2 runs (12 atoms): 9 to 48 s each on 32 vCPUs (AMD EPYC).", "HSE06 relaxation, in the main cell, 48 runs: 7 to 35 s each on one H100.", "r²SCAN relaxation, in the large cell: 78 s on 32 vCPUs (AMD EPYC).", "r²SCAN relaxation, in the large cell, 5 runs: 7 to 17 s each on one H100.", "PBE0 relaxation, in the main cell, 6 runs: 6 to 11 s each on one H100.", "PBE0 band edges, in the primitive cell (12 atoms): 24 s on 32 vCPUs (AMD EPYC)."]}